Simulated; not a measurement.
{"compound": "Fe(C10H14N)2", "formula": "C20H28FeN2", "g_per_mol": 352.3, "ligands_with_charges_guessed_from_their_bond_lengths": {"C10H14N": "c1cc[c-](CN2CCCC2)c1, bound by 5 C"}, "crystal": "The start is a measured structure (at 115 K, Dwadnia et al., 2013, doi:10.1021/om400317s; COD 4081492). As it's used here, it's in Pbcn and is made of molecules, with 4 C20H28FeN2 in a primitive cell.", "method": "Plane-wave PAW DFT in VASP 6.6.1, at 520 eV, without spin–orbit coupling. rev-vdW-DF2 relaxed the crystal, with its cell and in its starting symmetry unless a mode at Γ proved clearly unstable, and the free molecule. r²SCAN-D4, r²SCAN+rVV10 and, in all but the dearest crystals, PBE0-D4 are single points on those structures. The compound is taken to stay this crystal and to evaporate whole: melting, other crystal forms, the loss of a ligand and decomposition weren't calculated, so a value doesn't show that it can be sublimed. Each molecule is in a cube that keeps it over 9 Å from its images, with a dipole correction. The crystal's k-mesh is 2×2×1 for its energies, in a primitive cell of 7.8×12.1×17.7 Å, and repeats over at least 10.5 Å for its relaxation. PBE0's exact exchange is cut off at 7 Å in both phases. No larger or smaller molecule was tried in the vapour. Its vibrations weren't calculated, so it has no vapour pressure, and the crystal's stability is untested.", "known_errors": ["In a check against measurements, rev-vdW-DF2 met our marks for enthalpies and temperatures, but missed our mark for changes between like compounds. They're mostly halides, carbonyls, cyclopentadienyls and β-diketonates, with no amide or alkoxide. Some vibrations, single points and gases' shapes were redone after its first scores.", "On 69 measured crystals the enthalpy's mean error was 13% in rev-vdW-DF2, 13% in r²SCAN-D4, 19% in r²SCAN+rVV10 and 11% in PBE0-D4, with biases of +8%, +3%, +17% and +3%. Part of that is the measurements', as two of one compound differ by 13% on average, in the 39 that have several. In rev-vdW-DF2 the change between 92 like pairs was off by 14 kJ/mol (81% of its mean size), with the right sign in 40 of the 53 changes of 10 kJ/mol or more.", "On 29, the kelvins at which a measured pressure is reached were off by 8%, 12%, 8% and 12%, in that order of methods, and the pressures by a mean 1.0, 1.6, 1.0 and 1.7 powers of ten. For the 16 metal-organics, hypothetical packings included, log10 of the calculated pressure over the measured one averaged +1.2, +1.9, +0.1 and +2.4, and 9 M(acac)3's entropies of sublimation were 12 to 20% too high, which r²SCAN+rVV10's high enthalpies offset.", "Hypothetical packings were off by 24% in 25 enthalpies and 15% in 6 temperatures, in rev-vdW-DF2. The worst temperature, ZrBr4's, was off by -44%.", "A second DFT program, our DFT code, repeated 44 early crystals' static energies on the same structures. It differed by a mean 1.5% in r²SCAN+rVV10, but was always lower in rev-vdW-DF2: by 4 to 7% for compounds with carbon, and by up to 18% for halides.", "In small crystals, 680 eV (six tested) or finer grids (five) moved the static energies by 0.6% at most. Another 3 Å on the least vacuum and the mesh's least repeat (eleven) moved them by up to 0.3%, or 2% in SbI3. A larger cell for the vibrations moved six crystals' entropies by up to 1.6%, and their lowest optical modes by up to 7%, but in 39 whose first cell had forces of over 0.04 eV/Å it moved the entropy by up to 6%, and in 17 of those a low mode by 10 to 58%. ", "For a random 30 early molecules of over 35 atoms, a longer search of the gas's shapes, from another seed, gained at most 0.6 kJ/mol (0.3% of the static energy). "], "spin": {"net_unpaired_electrons": "0", "about": "No other spin of the crystal's own molecule was calculated."}, "sublimation": [{"change": "Fe(C10H14N)2, crystal → Fe(C10H14N)2, gas", "static_energy_kJ_per_mol": {"rev-vdW-DF2": 154.3, "r²SCAN-D4": 137.6, "r²SCAN+rVV10": 161.3, "PBE0-D4": 129.6, "range": "31.7 kJ/mol, 22% of their mean size"}, "enthalpy_at_298_K_kJ_per_mol_guessed_as_2RT_less": {"rev-vdW-DF2": 149.3, "r²SCAN-D4": 132.6, "r²SCAN+rVV10": 156.3, "PBE0-D4": 124.7, "range": "31.6 kJ/mol, 22% of their mean size"}}], "parts_of_the_first_static_energy_kJ_per_mol": {"parting_the_rigid_molecules_in_rev-vdW-DF2": 159.4, "their_relaxing_in_the_gas_in_rev-vdW-DF2": -5.1, "the_D4_term_of_r²SCAN-D4": 89.4, "the_D4_term_of_PBE0-D4": 145.6}, "in_rev-vdW-DF2": {"mean_bonds_Å": {"measured": {"Fe–C": 2.048}, "relaxed_crystal": {"Fe–C": 2.036}, "gas": {"Fe–C": 2.033}}, "crystal": {"density_g_per_cm3": 1.393, "short_contacts_between_molecules_Å": {"N···H": 2.42, "C···H": 2.75, "H···H": 2.26}, "space_group": "Pbcn", "hall_symbol": "-P 2n 2ab", "cell_Å_and_degrees": [17.729, 7.834, 12.094, 90.0, 90.0, 90.0], "fractional_sites": "Fe 0.0000 0.0027 0.7500; N 0.8656 0.6756 0.9717; C 0.7974 0.6270 0.9110; C 0.8740 0.5424 0.0553; C 0.9321 0.7078 0.9039; C 0.7425 0.5718 0.0028; C 0.7941 0.5290 0.1029; C 0.9127 0.1577 0.7951; C 0.8934 0.0617 0.6980; C 0.9306 0.0397 0.8817; C 0.8993 0.8842 0.7254; C 0.9228 0.8694 0.8388; H 0.8096 0.5180 0.8541; H 0.7764 0.7335 0.8599; H 0.9177 0.5778 0.1163; H 0.8914 0.4184 0.0167; H 0.9440 0.5988 0.8465; H 0.9810 0.7186 0.9600; H 0.7033 0.6761 0.0231; H 0.7080 0.4622 0.9773; H 0.7867 0.6238 0.1695; H 0.7819 0.4027 0.1386; H 0.9149 0.2964 0.8013; H 0.8785 0.1149 0.6175; H 0.9474 0.0717 0.9658; H 0.8898 0.7773 0.6695"}, "gas": {"Fe(C10H14N)2": {"search": "The learned potential OrbMol-v2 relaxed 32 shaken starts, with any groups turned, and no other isomer tried. DFT relaxed the shape that it has in the crystal's start, and the potential's lowest. They ended within 0.3 kJ/mol. One ring was then turned halfway to its next atom and it was relaxed again, which gained under 0.3 kJ/mol, if anything.", "ligand_atoms_at_bonding_distance": "Fe has 10 C", "dipole_D": 0.6, "structure_Å": "Fe 0.423 1.262 -0.667; N 1.530 -2.798 -2.003; N -2.121 1.036 2.935; C 2.678 -3.147 -1.168; C 0.888 -4.080 -2.286; C -3.465 0.803 2.407; C -2.128 0.381 4.241; C 0.628 -1.815 -1.414; C -1.040 0.584 2.065; C 3.271 -4.377 -1.873; C 2.064 -5.007 -2.623; C -4.375 1.086 3.612; C -3.476 0.799 4.847; C 2.209 1.613 -1.581; C 2.402 1.295 -0.196; C -0.672 2.971 -0.842; C -1.340 1.873 -1.478; C 1.533 0.512 -2.198; C 1.843 -0.002 0.039; C -0.479 2.632 0.536; C -1.556 0.858 -0.491; C 1.296 -0.491 -1.198; C -1.018 1.319 0.760; H 2.344 -3.415 -0.134; H 3.377 -2.302 -1.086; H 0.153 -3.977 -3.100; H 0.344 -4.457 -1.384; H -3.577 -0.260 2.076; H -3.663 1.446 1.538; H -1.256 0.691 4.837; H -2.084 -0.731 4.126; H 0.218 -2.184 -0.440; H -0.229 -1.694 -2.100; H -1.123 -0.515 1.867; H -0.089 0.745 2.601; H 4.051 -4.071 -2.584; H 3.731 -5.070 -1.154; H 2.246 -5.018 -3.707; H 1.865 -6.042 -2.309; H -5.277 0.459 3.591; H -4.700 2.136 3.607; H -3.357 1.706 5.458; H -3.887 0.013 5.496; H 2.502 2.540 -2.070; H 2.866 1.938 0.549; H -0.346 3.888 -1.327; H -1.609 1.811 -2.531; H 1.226 0.446 -3.240; H 1.806 -0.525 0.994; H 0.013 3.246 1.288; H -2.021 -0.114 -0.656"}}}, "run_times": ["r²SCAN single point on a molecule, to choose its spin, in VASP (51 atoms): 93 s on 16 vCPUs (AMD EPYC).", "rev-vdW-DF2 relaxation of a crystal and its cell in VASP (204 atoms): 929 s on 32 vCPUs (AMD EPYC).", "single points on a crystal, up to r²SCAN+rVV10, in VASP (204 atoms): 726 s on 32 vCPUs (AMD EPYC).", "single points on a crystal, up to PBE0, in VASP (204 atoms): 5,754 s on 32 vCPUs (AMD EPYC).", "rev-vdW-DF2 single point on a molecule in its crystal's shape, in VASP (51 atoms): 331 s on 16 vCPUs (AMD EPYC).", "a search of a molecule's shapes, with the learned potential OrbMol-v2 (51 atoms): 357 s on 8 vCPUs (AMD EPYC).", "rev-vdW-DF2 relaxation of a molecule in VASP, 3 runs (51 atoms): 1,765 to 3,299 s each on 16 vCPUs (AMD EPYC, Intel Xeon).", "single points on a molecule, up to r²SCAN+rVV10, in VASP (51 atoms): 822 s on 16 vCPUs (AMD EPYC).", "single points on a molecule, up to PBE0, in VASP (51 atoms): 787 s on 16 vCPUs (AMD EPYC)."]}